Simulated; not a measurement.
{"formula": "In3CrCl6", "space_group": "R-3c", "property": "Bader charges", "method": {"name": "r²SCAN+U+rVV10 (U = 1 eV on Cr), with Bader's analysis of the density", "program": "our DFT code", "known_error": "In our tests on over 100 crystals, our DFT code's and VASP's mean charges of an element differed by 0.01 e in the median, and by about 0.3 e at most, in perchlorates, where our DFT code's match a calculation with all the electrons."}, "notes": ["A Bader charge is not an oxidation state: in a salt it's usually smaller, and in an alloy it also counts how the atoms share the space.", "Our own script averages the atoms' charges, and gives any maximum of the density on a bond between two like atoms of a non-metal or metalloid to those atoms.", "The remaining notes are on the crystal's structure and ground state.", "In our tests on five chlorides and bromides, the gap in r²SCAN with a U was up to 1.5 eV too narrow.", "r²SCAN+U+rVV10 can choose the wrong magnetic order, or give one to a crystal that really has none."], "caution": "The crystal's structure or ground state is in some doubt; see the notes after the results.", "values": {"mean_charges_e": {"In": 0.83, "Cr": 1.64, "Cl": -0.69}, "mean_basin_volumes_Å3": {"In": 29.0, "Cr": 9.2, "Cl": 29.4}}, "structure": {"cell": {"a": 11.913, "c": 13.546}, "sites": [["In", "18e", 0.3761, 0, 0.25], ["Cr", "6b", 0, 0, 0], ["Cl", "36f", 0.0197, 0.17, 0.3972]], "relaxed_in": "r²SCAN+U+rVV10 (U = 1 eV on Cr)", "starting_structure": "a calculated one from the Alexandria database"}, "ground_state": {"method": "r²SCAN+U+rVV10", "program": "our DFT code", "energy_above_hull_meV_per_atom": 52, "magnetic_order": "ferromagnetic", "kind_of_order_is_decided_in_this_method": false}, "notes_on_the_results": {"notes": ["The remaining notes are on the crystal's structure and ground state.", "The magnetic order is undecided, since the lowest states are too close to rank with confidence.", "The gap depends on the order: in r²SCAN+U+rVV10 and on the same k-points, another state, with opposed spins and no net moment, has a gap that is 0.09 eV wider."]}, "run_times": {"this_property": ["Our DFT code, r²SCAN+U+rVV10 single point with Bader charges (20 atoms, 128 k-points, spin-polarised): 44 s on 16 vCPUs (AMD EPYC)."]}}